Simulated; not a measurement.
{"formula": "BaWO4", "space_group": "I4_1/a", "property": "an insulator's quasiparticle gap, as photoemission measures it", "method": {"name": "a repeat of G₀W₀, starting from the crystal as relaxed in r²SCAN", "program": "VASP 6.6.1", "settings": {"start": "r²SCAN"}, "as_run": ["G₀W₀ was repeated only on a coarser k-mesh and with the smaller bases, with no estimate of the repeat's own error. The corrections for finer meshes and for the largest basis are our DFT code's in both results, and are unchecked."], "by_quantity": ["band gap, least direct gap: G₀W₀ from r²SCAN"], "the_first_calculation_in_general": "One step of many-body perturbation theory corrects a starting functional's band edges for screened exchange and correlation. Excitons, phonons and spin–orbit coupling, which usually lower absorption edges, are left out. Started from r²SCAN it averaged 0.1 eV above 24 simple solids' measured gaps, and started from HSE06 0.3, scattering by 0.2. From r²SCAN, shallow filled d levels left gaps too narrow, by 1.4 eV in CuCl and 0.5 in ZnO, probably partly because our basis is incomplete. Our DFT code calculates the quasiparticle levels. Our own scripts extrapolate them in plane waves and k-points, interpolate the corrections onto the crystal's denser bands, and for heavy atoms may estimate spin–orbit coupling from its effect in r²SCAN."}, "notes": ["VASP repeated G₀W₀ from r²SCAN on the ground state's structure, with its own PAW files, on 4 k-points. VASP also repeated the runs that extrapolate the basis, up to a cutoff of 165 eV in the screening, on a coarse mesh. The corrections for finer meshes and higher cutoffs are our DFT code's."], "caution": "Some of these results are doubtful; see the notes after them.", "values": {"band_gap_by_G₀W₀_from_r²SCAN_in_eV": 7.42, "least_direct_gap_by_G₀W₀_from_r²SCAN_in_eV": 7.45, "excess_of_the_least_direct_gap_over_the_band_gap_by_G₀W₀_from_r²SCAN_in_eV": 0.02}, "structure": {"origin_choice": 2, "cell": {"a": 5.644, "c": 12.687}, "sites": [["Ba", "4a", 0, 0.25, 0.125], ["W", "4b", 0, 0.25, 0.625], ["O", "16f", 0.125, 0.0196, 0.7036]], "relaxed_in": "r²SCAN", "starting_structure": "a calculated one from the Materials Project"}, "notes_on_the_results": {"notes": ["Band gap by G₀W₀: 7.42 eV with VASP's runs in place of those of our DFT code, against 7.36 from our DFT code alone. The least direct gap is 7.45 eV, against 7.42.", "G₀W₀ was repeated only on a coarser k-mesh and with the smaller bases, with no estimate of the repeat's own error. The corrections for finer meshes and for the largest basis are our DFT code's in both results, and are unchecked."]}, "run_times": {"this_calculation": ["VASP, G₀W₀@r²SCAN quasiparticle energies with their ground state, 3 runs (12 atoms, 4 k-points): from 2.6 min (512 bands, 100 eV screening cutoff) to 8.3 min (1,024 bands, 165 eV screening cutoff) on 16 vCPUs (AMD EPYC), summing to 15 min."]}}